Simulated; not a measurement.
{"formula": "Na3SbS4", "space_group": "P-42_1c", "property": "relaxed structure and ground state", "method": {"name": "r²SCANh", "program": "dft", "in_general": "The crystal is relaxed with density functional theory in a plane-wave PAW code, using r²SCANh, a hybrid of r²SCAN with a tenth of exact exchange, with spin. DFT starts from a learned potential's guess (PET-MAD or PET-OMat) where that lies near the starting structure, and from the starting structure too where the guess goes far. A few collinear magnetic orders are tried wherever a moment survives, and the relaxation keeps the starting symmetry unless such an order lowers it. All this is at 0 K, for perfectly ordered crystals, without zero-point energy, spin–orbit coupling, a Hubbard U or long-range dispersion forces. Here r²SCAN relaxes each crystal first and searches its magnetic orders. r²SCANh then relaxes it again on a coarser k-mesh, and its energy is corrected to the usual mesh by the change that r²SCAN shows between the two. That leaves an error of about 2 meV per atom in an insulator, and up to 20 in a metal. Where both functionals give a crystal no moments and a gap of over 0.15 eV, and r²SCAN shows that the coarser mesh displaces its structure, that is corrected in the same way."}, "structure": {"cell": {"a": 7.126, "c": 7.338}, "sites": [["Na", "2a", 0, 0, 0], ["Na", "4d", 0, 0.5, 0.0792], ["Sb", "2b", 0, 0, 0.5], ["S", "8e", 0.1697, 0.2099, 0.3197]], "relaxed_in": "r²SCANh", "starting_structure": "a measured one from the Crystallography Open Database", "before_relaxation": {"space_group": "P-42_1c", "cell": {"a": 7.165, "c": 7.29}, "sites": [["Na", "2a", 0, 0, 0], ["Na", "4d", 0, 0.5, 0.0601], ["Sb", "2b", 0, 0, 0.5], ["S", "8e", 0.1724, 0.2056, 0.3171]]}}, "values": {"volume_Å3_per_atom": 23.29, "density_g_per_cm3": 2.84, "formation_energy_eV_per_atom": -0.957, "band_gap_eV": 3.15, "least_direct_gap_eV": 3.15, "magnetic_order": "none"}, "measured": ["Measured at an unlisted temperature: a = 7.165 Å and c = 7.290 Å (Gamo et al., ACS Applied Energy Materials, 2021; COD 4518779). The relaxed volume is 0.4% smaller. In the measured cell, the relaxed fractional coordinates put every atom within 0.14 Å of its measured place."], "notes_on_the_results": {"notes": ["Relaxed Na₃SbS₄: space group P-42_1c, 16 atoms in the primitive cell, 23.29 Å³ per atom, 2.84 g/cm³", "Neighbours: Na1 has 8 S (4 at 3.03 and 4 at 3.40 Å) [NaS₈ triangular dodecahedron]. Na2 has 6 S (2 at 2.89, 2 at 2.97 and 2 at 3.06 Å). Sb has 4 S at 2.33 Å [SbS₄ tetrahedron]. S has 1 Sb at 2.33 Å and 5 Na at 2.89 to 3.40 Å. The shortest Na–Na distance is 3.61 Å and Na–Sb 3.61 Å.", "Formation energy: −0.957 eV per atom, from bcc Na (space group Im-3m), rhombohedral Sb (space group R-3m) and orthorhombic S₈ (space group Fddd).", "Magnetism: no moments.", "r²SCAN had relaxed the crystal to 23.34 Å³ per atom.", "Band gap (r²SCANh): 3.15 eV, direct, at Γ. On this structure r²SCAN's gap is 2.49 eV, and direct."]}, "run_times": {"this_calculation": ["r²SCAN single point, 3 runs (16 atoms): from 7 s (3×3×3 k-mesh) to 15 s (96 k-points) on 4 vCPUs, summing to 36 s.", "r²SCAN single point (16 atoms, 96 k-points): 16 s on 16 vCPUs (Intel Xeon).", "r²SCAN relaxation (16 atoms, 36 k-points, 5 steps): 73 s on 4 vCPUs (AMD EPYC 7R43).", "r²SCANh relaxation (16 atoms, 3×3×3 k-mesh, 4 steps): 5 s on one H100 GPU.", "r²SCAN single point with band energies (16 atoms, 36 k-points, bands at 24 k-points): 3 s on one H100 GPU.", "r²SCAN single point with band energies (16 atoms, 36 k-points, bands at 3 k-points): 13 s on 4 vCPUs (AMD EPYC 9R45).", "r²SCANh single point with band energies (16 atoms, 32 k-points, bands at 1 k-point): 27 s on 16 vCPUs (Intel Xeon 6975P-C).", "Together these used 20 vCPU-minutes and 8 s of an H100."]}}